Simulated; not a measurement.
{"formula": "Cu2ZnSnS4", "space_group": "P-42m", "property": "Seebeck coefficient against doping and temperature", "of": {"carriers": "electrons"}, "method": {"name": "Boltzmann equation at a constant relaxation time, on HSE06's bands with spin–orbit coupling, as our own script fitted them to its levels and r²SCAN's", "program": "The DFT code and BoltzTraP2 26.3.1", "known_error": "In our tests on 16 doped crystals with gaps under 1 eV in r²SCAN, it missed 66 measured coefficients by 20 μV/K in the median, and nine in ten by under 70."}, "notes": ["BoltzTraP2 interpolated the bands from 204 k-points that symmetry leaves distinct, and misses further points near the edges by about 1 meV.", "Each mass is that of one parabolic band with as many electrons and the same conductivity or Seebeck coefficient. Those are of the electrons alone, and count the undoped crystal's own among them.", "The values without an axis are for grains of all orientations side by side.", "While one sign of carrier conducts, the coefficient depends on how the relaxation time changes with energy, and not on its length. The second set of values has scattering in proportion to the density of states, which in doped crystals missed measurements by more, nearly always falling short, and sometimes had the wrong sign.", "Doping only moves the Fermi level in the static crystal's bands, which is crude at 10²¹ per cm³. Phonon drag and polarons are left out, and whether the crystal can be so doped or so heated isn't calculated.", "The remaining notes are on the crystal's structure and ground state.", "r²SCAN puts Cu's and Ag's filled d levels too high, so such a compound's gap is typically 0.6 to 1.1 eV too narrow, and can close."], "caution": "Some of these results are doubtful; see the notes after them.", "values": {"net_doping_per_cm3": [1e+18, 1e+19, 1e+20, 1e+21], "seebeck_coefficient_microvolt_per_K": {"300 K": [-346, -170, -56, null], "600 K": [-454, -262, -106, null], "900 K": [-498, -320, -147, null]}, "seebeck_coefficient_with_scattering_by_density_of_states_microvolt_per_K": {"300 K": [-282, -110, -27, null], "600 K": [-380, -193, -57, null], "900 K": [-436, -247, -86, null]}, "seebeck_coefficient_by_axis_microvolt_per_K": {"a": {"300 K": [-346, -169, -56, null], "600 K": [-453, -262, -106, null], "900 K": [-498, -320, -147, null]}, "c": {"300 K": [-347, -170, -56, null], "600 K": [-454, -263, -106, null], "900 K": [-499, -320, -147, null]}}, "conductivity_over_relaxation_time_1e18_per_ohm_m_s": {"300 K": [0.097, 0.97, 9.1, null], "600 K": [0.094, 0.94, 8.7, null], "900 K": [0.093, 0.89, 8.3, null]}, "conductivity_over_relaxation_time_by_axis_1e18_per_ohm_m_s": {"a": {"300 K": [0.099, 0.98, 9.2, null], "600 K": [0.096, 0.95, 8.8, null], "900 K": [0.094, 0.9, 8.4, null]}, "c": {"300 K": [0.094, 0.94, 8.8, null], "600 K": [0.092, 0.91, 8.5, null], "900 K": [0.09, 0.87, 8.1, null]}}, "undoped_seebeck_coefficient_microvolt_per_K": {"600 K": -385, "900 K": -254}, "undoped_seebeck_coefficient_with_scattering_by_density_of_states_microvolt_per_K": {"600 K": -813, "900 K": -554}, "undoped_seebeck_coefficient_by_axis_microvolt_per_K": {"a": {"600 K": -380, "900 K": -250}, "c": {"600 K": -395, "900 K": -263}}, "undoped_conductivity_over_relaxation_time_1e18_per_ohm_m_s": {"600 K": 0.00042, "900 K": 0.02}, "undoped_conductivity_over_relaxation_time_by_axis_1e18_per_ohm_m_s": {"a": {"600 K": 0.00043, "900 K": 0.021}, "c": {"600 K": 0.00041, "900 K": 0.02}}, "undoped_carriers_of_each_sign_per_cm3": {"600 K": 3300000000000000.0, "900 K": 1.7e+17}, "fermi_level_above_the_conduction_band_bottom_eV": {"300 K": [-0.03, 0.04, 0.21, null], "600 K": [-0.13, 0.0, 0.19, null], "900 K": [-0.25, -0.07, 0.17, null]}, "conductivity_mass_in_electron_masses": {"300 K": [0.29, 0.29, 0.31, null], "600 K": [0.3, 0.3, 0.32, null], "900 K": [0.31, 0.32, 0.34, null]}, "seebeck_mass_in_electron_masses": {"300 K": [0.32, 0.34, 0.41, null], "600 K": [0.37, 0.38, 0.41, null], "900 K": [0.39, 0.4, 0.43, null]}, "highest_power_factor_over_relaxation_time_1e10_W_per_m_K2_s": {"300 K": 3.3, "600 K": 9.9, "900 K": 18}, "doping_at_that_power_factor_per_cm3": {"300 K": 4e+19, "600 K": 7e+19, "900 K": 1e+20}, "seebeck_coefficient_at_that_power_factor_microvolt_per_K": {"300 K": -99, "600 K": -125, "900 K": -130}, "with_a_coefficient_of_at_least_100_microvolt_per_K": {"highest_power_factor_over_relaxation_time_1e10_W_per_m_K2_s": {"300 K": 3.3}, "doping_at_that_power_factor_per_cm3": {"300 K": 3e+19}, "seebeck_coefficient_at_that_power_factor_microvolt_per_K": {"300 K": -101}}, "gap_of_these_bands_eV": 0.98}, "structure": {"cell": {"a": 5.405, "c": 5.426}, "sites": [["Cu", "2e", 0.5, 0, 0], ["Zn", "1b", 0.5, 0.5, 0.5], ["Sn", "1c", 0, 0, 0.5], ["S", "4n", 0.2578, 0.2578, 0.2345]], "relaxed_in": "r²SCAN", "starting_structure": "a calculated one from the Open Quantum Materials Database"}, "ground_state": {"method": "r²SCAN", "program": "dft", "energy_above_hull_meV_per_atom": 6, "magnetic_order": "none"}, "notes_on_the_results": {"notes": ["The bands are r²SCAN's, corrected by a fit to HSE06's own levels at 47 k-points. Near the edges the fit misses a point that is left out of it by about 4 meV, on average.", "The bands have a gap of 0.98 eV, against a gap of 0.18 eV in r²SCAN with spin–orbit coupling. HSE06 was made self-consistent on a thin k-mesh, which can widen a narrow gap by about 0.05 eV.", "Within 0.3 eV of their bottom, the conduction bands have minima at A (one valley) and at Γ (one valley, 0.07 eV higher). Valleys with a barrier of under 15 meV between them count as one.", "The undoped crystal's own electrons and holes change the coefficient by 10 μV/K or more up to 10¹⁸ per cm³ at 900 K, and the second set's often at heavier doping and lower temperature too. Those values hang on the gap, and on giving electrons and holes the same relaxation time.", "The undoped values hang on the gap, and the coefficient above all on the assumption that electrons and holes have the same relaxation time. At 600 K they hold only for a perfect crystal, since a real one's defects can outnumber so few carriers. At 600 K the coefficient can be tens of μV/K off, since the sums count no state over 18 kT from the Fermi level. At 300 K the gap is too wide for the sums to give them.", "A null Seebeck coefficient at one doping is where the Fermi level would lie over 0.5 eV beyond the gap, which wasn't calculated.", "The highest power factor is sought among the dopings of 10¹⁷ to 10²¹ per cm³ that give the coefficient the carriers' own sign, and leave the Fermi level within 0.5 eV of the gap. At 300 K its coefficient is under 100 μV/K in size, so the carriers' own conduction of heat would leave a poor thermoelectric."]}, "run_times": {"this_property": ["r²SCAN+SOC single point with band energies, 4 runs (8 atoms, 108 k-points): from 13 s (bands at 36 k-points) to 27 s (bands at 73 k-points) on 16 vCPUs (Intel Xeon), summing to 80 s.", "r²SCAN+SOC single point with band energies, 4 runs (8 atoms, 108 k-points): from 15 s to 38 s (both of those: bands at 6 k-points) on 4 vCPUs (Intel Xeon), summing to 2.1 min.", "Gaussian-process model of a hybrid's correction to the bands, 3 runs: 1 to 2 s each on 4 vCPUs (Intel Xeon), summing to 4 s.", "HSE06+SOC single point with band energies, 2 runs (8 atoms, 3×3×3 k-mesh, light settings): 76 s (bands at 18 k-points) and 2.8 min (bands at 23 k-points) on 16 vCPUs (Intel Xeon).", "BoltzTraP2, band interpolation and Boltzmann transport (8 atoms, 10 bands, 204 irreducible k-points): 10 s on 4 vCPUs (Intel Xeon).", "BoltzTraP2, band interpolation and search for valleys (8 atoms, 10 bands, 204 irreducible k-points): 10 s on 4 vCPUs (Intel Xeon).", "Together these used 97 vCPU-minutes."]}}